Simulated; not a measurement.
{"material": "amorphous Si₂N₂O", "defect": "Bi in place of Si", "method": "These results are calculated by density functional theory, in the hybrid HSE06 unless a key names another functional. The film is modelled by 6 periodic cells, with no surface, which were chosen from 32 for a low energy, a wide gap and few dangling bonds. First the learned potential PET-MAD-S 1.6 quenched 1 from the melt at about 60 K/ps, with springs to keep hot anions from pairing; learned NEP potentials quenched 5 from the melt at about 4 K/ps and a chosen density, with springs against gas molecules, and the learned PET-MAD-S 1.6 annealed those. r²SCAN then aged each by keeping whichever of over 100 local disturbances lowered it, and r²SCAN+rVV10 relaxed it to zero stress. Plain r²SCAN then relaxed its atoms once more. Each site is a random Si atom of a cell. The film only relaxes about the defect, and isn't melted or annealed with it, so an impurity that was there during growth may be bonded otherwise. Our plane-wave PAW DFT code relaxed each charge at fixed volume and spin, first in r²SCAN (500 eV) from distorted starts and from the neighbouring charges' structures, and then in HSE06 (450 eV) from the best of those, at the k-point (¼, ¼, ¼), with Γ too for the band edges. Spin–orbit coupling and zero-point motion are left out. Charged cells have Kumagai and Oba's correction, and vertical levels that of Gake et al., both in our own code, with the film's dielectric constants from perturbation theory in r²SCAN, at Γ in one to three of its cells.", "known_error": "In our tests, mostly on vacancies, H and main-group guests in oxides and nitrides, a site's thermodynamic level in HSE06 moved by 0.05 eV in VASP at the same structures (root mean square), by 0.2 in a cell four times as large, and by 0.2 with 60% more starts, which moved a mean of six sites by 0.1. Most hardly moved, and a few by 1 eV or more. Those starts moved HSE06's vertical levels by 0.4 eV, and formation energies in both HSE06 and r²SCAN by 0.2, apart from two sites in Si₃N₄. Where we compared them, HSE06's gaps of such cells lay from about 1.5 eV under measured ones (SiO₂ and AlN) to about 1 over (Nb₂O₅), so whether a level near an edge is in a real film's gap isn't settled.", "check_against_measurements": "We found no measured level of an identified defect in an amorphous nitride. In HSE06, eleven vertical levels in amorphous oxides were 0.9 eV from measured absorption, photoemission and detrapping energies (root mean square), which misses our bar of 0.6, though an absorption also has the attraction that these leave out. The error in a change was 1.2 eV, against 2.1 for predicting none. HSE06's thermodynamic levels in two silicate glasses failed against redox potentials in melts: under 80% of pairs were in order, and changes were worse than predicting none. A melt compensates each charge and these cells don't, and the errors follow the defect's charge, by about 1 eV for each unit.", "definitions": "A level is the Fermi level at which two relaxed charges are equal in energy, whatever barrier lies between them. A vertical level keeps the atoms of its first charge, and has no attraction between electron and hole. Each method's edges are its own highest filled and lowest empty levels of the same cell with nothing added. They can be tail states, and they and the film's own traps can lie on the miscoordinated atoms that a fast quench leaves. U is the level at which a charge gains an electron less that at which it loses one. It is given only at sites where every carrier is on or beside the defect, and the spin on the Bi changes in both steps with no bond between anions made or broken, so its mean needn't be the difference of the mean levels. A carrier counts as spread if under about half of it lies in a sphere of 15 atoms' volume. So small a cell can't hold a shallow, hydrogen-like state. A state with no unpaired electron is spin-restricted. Each method has its own state of each charge, which is the lowest that it found, except that one with a spread carrier has to be 0.7 eV lower to count, and one with a carrier trapped elsewhere 0.5 eV. Charges that weren't tried can be lower, as the film itself can trap further carriers. A bond is any contact within 0.45 Å of the covalent radii's sum that no third atom bridges at over 80°. Formation energies have the Fermi level at the method's own valence edge, and exchange atoms with rhombohedral Bi and Si. They leave out what the glass itself gained, where undoing the defect shows a gain. If the Bi held all the change, its formal valence would be the charge plus 4. An atom's spin or share is that in its Voronoi cell.", "charges_tried": ["+1", "0", "−1", "−2"], "site": "5 of 6", "place_angstrom": [3.5, 2.04, 7.45], "bonds_of_the_Si_that_was_there_in_r2scan": "O at 1.65, O at 1.66, N at 1.71, N at 1.72 Å", "the_host_cells_atoms_by_number_of_bonds_in_r2scan": {"N": {"2": 1, "3": 41, "4": 2}, "O": {"2": 22}, "Si": {"4": 43, "5": 1}}, "structure_before_relaxing_made_from_the_r2scan_host": {"lattice_angstrom": [[11.337, 0.254, -0.166], [0.25, 10.984, -0.148], [-0.163, -0.148, 10.613]], "positions_angstrom": {"N1": [8.77, 9.13, 2.86], "N2": [8.17, 6.69, 4.06], "N3": [2.21, 6.44, 2.21], "N4": [10.74, 3.15, 1.56], "N5": [10.92, 9.67, 0.27], "N6": [0.51, 2.91, 10.1], "N7": [9.17, 7.46, 9.51], "N8": [11.46, 5.09, 3.51], "N9": [9.17, 4.62, 10.14], "N10": [5.64, 9.97, 2.73], "N11": [2.77, 4.83, 10.33], "N12": [8.68, 7.69, 6.68], "N13": [3.48, 1.18, 2.65], "N14": [6.34, 8.63, 5.38], "N15": [10.79, 10.63, 2.88], "N16": [7.32, 0.22, 6.13], "N17": [9.13, 4.55, 5.44], "N18": [8.39, 0.29, 0.86], "N19": [7.36, 4.24, 8.06], "N20": [2.13, 9.41, 2.17], "N21": [6.39, 2.25, 1.66], "N22": [6.63, 4.73, 0.22], "N23": [3.69, 10.61, 0.24], "N24": [2.83, 3.4, 8.26], "N25": [6.66, 5.74, 5.85], "N26": [4.66, 9.15, 8.93], "N27": [-0.02, 8.02, 7.86], "N28": [7.24, 9.33, 8.19], "N29": [7.6, 2.59, 5.81], "N30": [10.2, 1.32, 5.37], "N31": [10.31, 1.21, 9.96], "N32": [4.44, 4.2, 2.03], "N33": [9.78, 2.94, 7.61], "N34": [3.45, 2.3, 0.21], "N35": [5.73, 0.41, 10.11], "N36": [-0.3, 5.66, 1.09], "N37": [4.19, 8.08, 0.94], "N38": [4.15, 10.43, 4.59], "N39": [1.0, 0.55, 1.45], "N40": [5.65, 1.64, 4.31], "N41": [7.08, 4.03, 3.27], "N42": [8.21, 1.09, 3.54], "N43": [3.41, 0.74, 8.56], "N44": [2.04, 3.66, 2.07], "O45": [8.64, 6.83, 1.38], "O46": [0.62, 1.98, 3.82], "O47": [2.84, 9.79, 6.75], "O48": [6.75, 6.8, 8.35], "O49": [4.02, 7.91, 3.65], "O50": [6.67, 9.06, 0.22], "O51": [5.06, 2.29, 6.97], "O52": [0.52, 1.46, 7.72], "O53": [2.27, 8.54, 9.3], "O54": [2.73, 1.44, 6.12], "O55": [5.36, 10.58, 6.89], "O56": [0.43, 7.13, 10.02], "O57": [11.25, 7.84, 2.88], "O58": [0.29, 3.57, 5.98], "O59": [11.05, 6.5, 5.73], "O60": [10.46, 8.98, 5.14], "O61": [1.41, 10.69, 4.75], "O62": [4.72, 5.31, 7.98], "O63": [9.66, 9.9, 8.8], "O64": [2.25, 6.2, 8.05], "O65": [7.69, 2.3, 9.94], "O66": [6.42, 7.59, 2.35], "Si67": [3.5, 2.73, 1.89], "Si68": [10.39, 7.86, 6.36], "Si69": [8.01, 7.57, 2.63], "Si70": [0.58, 3.35, 2.93], "Si71": [7.11, 1.43, 0.35], "Si72": [10.76, 5.04, 5.11], "Si73": [2.3, 3.22, 9.9], "Si74": [8.93, 10.81, 2.35], "Si75": [6.29, 5.47, 7.53], "Si76": [9.74, 10.73, 10.17], "Si77": [7.59, 3.95, 9.79], "Si78": [2.58, -0.01, 1.77], "Si79": [4.69, 0.44, 3.59], "Si80": [3.08, 7.94, 2.29], "Si81": [6.16, 4.05, 1.64], "Si82": [10.33, 8.99, 3.55], "Si83": [6.17, 1.63, 5.98], "Si84": [8.44, 3.68, 6.85], "Si85": [0.15, 1.75, 0.7], "Si86": [1.32, 7.36, 8.69], "Si87": [10.75, 4.36, 0.34], "Si88": [8.49, 1.17, 5.27], "Si89": [0.49, 6.15, 2.53], "Si90": [9.52, 6.41, 0.11], "Si91": [6.78, 9.85, 6.6], "Si92": [10.94, 2.48, 6.42], "Si93": [6.19, 9.74, 9.46], "Si94": [2.82, 10.85, 5.51], "Si95": [10.83, 2.22, 8.73], "Si96": [7.42, 7.27, 5.51], "Si97": [6.92, 2.29, 3.3], "Si98": [4.01, 0.77, 10.15], "Si99": [7.69, 5.04, 4.53], "Si100": [-0.05, 0.58, 4.32], "Si101": [3.54, 8.89, 10.19], "Si102": [8.02, 7.8, 8.29], "Si103": [5.09, 9.05, 4.19], "Si104": [0.59, 9.96, 1.65], "Si105": [10.56, 8.5, 9.36], "Si106": [3.0, 5.06, 1.48], "Si107": [4.04, 10.19, 7.76], "Si108": [3.27, 5.05, 8.63], "Si109": [5.71, 8.76, 1.49], "Bi110": [3.5, 2.04, 7.45]}}, "gap_in_hse06_ev": 4.71, "gap_in_r2scan_ev": 3.81, "levels": [{"charges": "+1/0", "above_valence_edge_in_hse06_ev": 0.75, "below_conduction_edge_in_hse06_ev": 3.96, "above_valence_edge_in_r2scan_ev": -0.25, "notes_on_hse06": ["Here a carrier lies mainly on the film's atoms beyond the defect's first neighbours at charge +1, in a trap that the film has anyway or that the defect made."]}, {"charges": "0/−1", "above_valence_edge_in_hse06_ev": 0.34, "below_conduction_edge_in_hse06_ev": 4.37, "above_valence_edge_in_r2scan_ev": 0.33}, {"charges": "−1/−2", "above_valence_edge_in_hse06_ev": 4.22, "below_conduction_edge_in_hse06_ev": 0.49, "above_valence_edge_in_r2scan_ev": 3.54}, {"charges": "+1/−1", "above_valence_edge_in_hse06_ev": 0.54, "below_conduction_edge_in_hse06_ev": 4.17, "above_valence_edge_in_r2scan_ev": 0.04, "notes_on_hse06": ["Here a carrier lies mainly on the film's atoms beyond the defect's first neighbours at charge +1, in a trap that the film has anyway or that the defect made."]}], "vertical_levels": [{"from_charge": "0", "to_charge": "−1", "above_valence_edge_in_hse06_ev": 1.85, "below_conduction_edge_in_hse06_ev": 2.86}, {"from_charge": "−1", "to_charge": "−2", "above_valence_edge_in_hse06_ev": 5.55, "below_conduction_edge_in_hse06_ev": -0.84, "notes_on_hse06": ["Here it lies within the conduction band."]}, {"from_charge": "−2", "to_charge": "−1", "above_valence_edge_in_hse06_ev": 2.6, "below_conduction_edge_in_hse06_ev": 2.11}], "u_by_charge_in_hse06_ev": {"−1": 3.89}, "states_in_hse06": [{"charge": "+1", "unpaired_electrons": 2, "carriers": "some trapped elsewhere in the film", "lowest_of_the_charges_tried_at_fermi_levels": "below 0.54 eV", "formation_energy_in_r2scan_ev": 6.78, "correction_included_in_hse06_ev": 0.6, "bonds_of_the_added_Bi": "O at 2.04, O at 2.10, N at 2.13 Å", "atoms_with_most_spin": [{"atom": "N22", "spin": 0.84, "from_the_added_atom_angstrom": 5.8, "bonds": "Si at 1.74, Si at 1.75 Å"}, {"atom": "N43", "spin": 0.84, "from_the_added_atom_angstrom": 3.4, "bonds": "Si at 1.70, Si at 1.72 Å"}], "other_minima": [{"uncorrected_energy_over_this_in_hse06_ev": 0.47, "unpaired_electrons": 2}, {"uncorrected_energy_over_this_in_hse06_ev": 0.61, "unpaired_electrons": 0, "carriers": "on or beside the defect"}], "unpaired_electrons_tried_in_either_method": [0, 2], "starts": {"HSE06": 3, "r²SCAN": 16}, "largest_force_ev_per_angstrom": 0.026, "relaxed_positions_of_atoms_that_moved_over_0.15_angstrom": {"N24": [2.66, 3.66, 8.23], "O53": [2.17, 8.76, 9.35], "O54": [2.44, 1.36, 5.93], "O61": [1.37, 10.51, 4.67], "O64": [2.4, 6.45, 8.13], "Si86": [1.33, 7.51, 8.71], "Si108": [3.25, 5.2, 8.72], "Bi110": [3.38, 3.14, 6.29]}}, {"charge": "0", "unpaired_electrons": 1, "carriers": "on or beside the defect", "formation_energy_in_r2scan_ev": 6.53, "bonds_of_the_added_Bi": "O at 2.08, O at 2.10, N at 2.10, N at 2.12 Å", "atoms_with_most_spin": [{"atom": "Bi110", "spin": 0.27}, {"atom": "N24", "spin": 0.26, "from_the_added_atom_angstrom": 2.1, "bonds": "Si at 1.71, Si at 1.73, Bi at 2.10 Å"}, {"atom": "O51", "spin": 0.19, "from_the_added_atom_angstrom": 2.1, "bonds": "Si at 1.59, Bi at 2.10 Å"}, {"atom": "O54", "spin": 0.17, "from_the_added_atom_angstrom": 2.1, "bonds": "Si at 1.61, Bi at 2.08 Å"}], "other_minima": [{"uncorrected_energy_over_this_in_hse06_ev": -0.49, "unpaired_electrons": 1, "carriers": "some trapped elsewhere in the film"}], "unpaired_electrons_tried_in_either_method": [1], "starts": {"HSE06": 3, "r²SCAN": 23}, "largest_force_ev_per_angstrom": 0.037, "relaxed_positions_of_atoms_that_moved_over_0.15_angstrom": {"N11": [2.81, 4.95, 10.48], "N24": [2.47, 3.77, 8.39], "N29": [7.74, 2.53, 5.75], "O51": [5.5, 2.29, 7.12], "O53": [2.15, 8.8, 9.37], "O54": [2.3, 1.26, 5.77], "O61": [1.34, 10.39, 4.59], "O64": [2.45, 6.51, 8.2], "Si73": [2.23, 3.37, 10.03], "Si83": [6.34, 1.56, 5.97], "Si86": [1.33, 7.54, 8.73], "Si94": [2.73, 10.66, 5.38], "Si108": [3.27, 5.25, 8.8], "Bi110": [3.4, 2.36, 7.14]}}, {"charge": "−1", "unpaired_electrons": 0, "carriers": "on or beside the defect", "lowest_of_the_charges_tried_at_fermi_levels": "above 0.54 eV and below 4.22 eV", "formation_energy_in_r2scan_ev": 6.85, "correction_included_in_hse06_ev": -0.05, "bonds_of_the_added_Bi": "N at 2.10, O at 2.13, N at 2.19, O at 2.56 Å", "other_minima": [{"uncorrected_energy_over_this_in_hse06_ev": 0.38, "unpaired_electrons": 0}], "unpaired_electrons_tried_in_either_method": [0, 2], "starts": {"HSE06": 3, "r²SCAN": 29}, "largest_force_ev_per_angstrom": 0.016, "relaxed_positions_of_atoms_that_moved_over_0.15_angstrom": {"N11": [2.8, 4.93, 10.45], "N24": [2.64, 3.66, 8.35], "N29": [7.74, 2.52, 5.76], "N30": [10.31, 1.16, 5.44], "N43": [3.3, 0.7, 8.44], "O46": [0.59, 1.86, 3.71], "O47": [2.86, 9.55, 6.72], "O51": [5.42, 2.27, 7.11], "O52": [0.59, 1.54, 7.84], "O53": [2.18, 8.72, 9.36], "O54": [1.6, 0.85, 5.63], "O61": [1.24, 9.88, 4.51], "O64": [2.39, 6.42, 8.16], "Si83": [6.32, 1.58, 6.01], "Si94": [2.55, 10.36, 5.35], "Si98": [3.97, 0.83, 10.0], "Si100": [0.24, 0.44, 4.51], "Si108": [3.28, 5.18, 8.75], "Bi110": [3.29, 2.27, 6.92]}}, {"charge": "−2", "unpaired_electrons": 1, "carriers": "on or beside the defect", "lowest_of_the_charges_tried_at_fermi_levels": "above 4.22 eV", "formation_energy_in_r2scan_ev": 10.39, "correction_included_in_hse06_ev": 0.42, "bonds_of_the_added_Bi": "N at 2.13, O at 2.14 Å", "atoms_with_most_spin": [{"atom": "Bi110", "spin": 0.65}], "unpaired_electrons_tried_in_either_method": [1], "starts": {"HSE06": 1, "r²SCAN": 20}, "largest_force_ev_per_angstrom": 0.025, "relaxed_positions_of_atoms_that_moved_over_0.15_angstrom": {"N23": [3.82, 10.66, 0.28], "N24": [2.65, 3.68, 8.28], "N29": [7.74, 2.51, 5.76], "N30": [10.29, 1.14, 5.42], "O46": [0.52, 1.86, 3.66], "O51": [5.4, 2.33, 7.07], "O53": [2.17, 8.74, 9.4], "O54": [1.5, 0.94, 5.61], "O61": [1.26, 9.93, 4.52], "O64": [2.41, 6.46, 8.16], "Si83": [6.31, 1.58, 6.02], "Si86": [1.34, 7.52, 8.73], "Si92": [11.08, 2.31, 6.41], "Si94": [2.53, 10.47, 5.4], "Si98": [3.97, 0.82, 10.01], "Si100": [0.21, 0.44, 4.48], "Si108": [3.27, 5.19, 8.73], "Bi110": [3.37, 2.72, 6.51]}}]}